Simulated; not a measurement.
{"material": "Fm-3m NbN(100) on Pm-3m HfIr₃(100)", "family": "joints between two conductors", "design": {"substrate": "HfIr3", "film": "NbN", "fit": 1}, "method": "One abrupt interface between two stoichiometric slabs in vacuum, at 0 K, with the film strained to the substrate. Indices are on the axes of each space group's standard setting. Each crystal was relaxed beforehand in r²SCAN+rVV10 in VASP. The learned potential PET-MAD ranked its faces and endings, and with D3 chose the arrangement, and but for magnetic metals and some other magnets set the film's thinning and inner displacements and each slab's far face, which DFT holds as they are. r²SCAN+rVV10 in our DFT code (PAW, 480 eV, dipole correction) relaxed up to 6 Å on each side of the interface, and the same atoms of each slab alone, for up to three pairs of endings. The values are those of the pair with the highest work of separation less the cost of its two cuts, which is the potential's less what the bare slabs gain in DFT. That pair's bare film is then compared, by its shape, with a table, made once beforehand, of the substrates that this library's calculations relaxed for the same cut of its face. Here the most like of them lies clearly above the lowest in a cell that tiles this one, of those with no more paired anions. So the film is also started from that lowest slab, strained to fit, and relaxed and run in the same way as the search's. It ends 0.07 J/m² lower, so the work of separation, the film's bare levels and the contact potential are that film's.", "check_against_measurements": {"summary": "The works were compared with published values for 30 pairs. The 6 pairs of solid elements, whose values rest on estimated surface energies, were 0.27 J/m² off (root mean square), but the 24 of a metal on a carbide, nitride or boride, mostly measured as liquid drops and then raised by 28% (the median by which the solid metals' calculated surface energies exceed their liquids' measured surface tensions), were 1.3 J/m² too high on average, and their differences hardly beat predicting none (1.15 against 1.26 J/m²). The work functions of 41 faces, nearly all of elements, were 0.31 eV off, and 0.11 eV too low on average. Works between other compounds, and the distance, are unchecked. About a fifth of the library was added after this comparison: most of its magnets, ordered alloys and semimetals, every crystal of over 24 atoms, and those with Pr, Nd or a noble gas.", "properties": {"work of separation": {"bar": "missed, with an error in a change of 1.18 J/m², against a bar of 0.45 and 1.44 for predicting no change", "least_change_taken_as_resolved": "1.45 J/m²"}, "contact potential": {"bar": "missed, with an error in a change of 0.41 eV, against a bar of 0.30 and 0.82 for predicting no change", "least_change_taken_as_resolved": "0.45 eV"}}}, "warnings": ["Nothing tests how far the two crystals would react in time, or whether this interface could be grown. Other faces, endings or oxygen contents can give very different values."], "caution": "Some of these results are doubtful; see the notes after them.", "substrate": {"formula": "HfIr3", "space_group": "Pm-3m", "lattice_lengths_A": [3.926, 3.926, 3.926], "face": "(100)", "cells_in_the_ending": 1, "outer_planes_before_relaxing": "Ir₂, HfIr at 2.0 Å", "on_the_relaxed_bare_face": "each element's outermost atom lies at a depth of 0.0 Å for Ir and 1.9 Å for Hf", "bare_work_function_eV": 5.14}, "film": {"formula": "NbN", "space_group": "Fm-3m", "lattice_lengths_A": [4.404, 4.404, 4.404], "face": "(100)", "cells_in_the_ending": 1, "outer_planes_before_relaxing": "NbN, NbN at 2.2 Å", "on_the_relaxed_bare_face": "each element's outermost atom lies at a depth of 0.0 Å for N and 0.3 Å for Nb", "note": "The lattice lengths are the unstrained crystal's, and the bare levels the strained film's.", "bare_work_function_eV": 3.11}, "fit": "8 cells of NbN(100) on 5 of HfIr₃(100), with [010] along [012], in 77.1 Å² and 156 atoms; the film is strained by −0.3% and −0.3% in the plane and +0.4% along its normal", "values": {"work_of_separation_J_per_m2": 3.88, "shortest_distance_across_A": 2.19, "contact_potential_eV": -2.03}, "standard_errors": {}, "definitions": {"work_of_separation_J_per_m2": "The energy to part the interface into two relaxed slabs, with the film still strained.", "shortest_distance_across_A": "The shortest distance between an atom of the substrate and one of the film.", "contact_potential_eV": "The film's work function less the substrate's, on the bare faces that join."}, "search": ["the learned potential PET-MAD, with D3's dispersion, relaxed 32 placings of 2 pairs of endings, and has a work of separation of 3.92 J/m² for this one, against its own bare slabs", "HfIr₃ ends, before relaxing and in one cell of its face, in Ir₂, HfIr at 2.0 Å", "NbN ends, before relaxing and in one cell of its face, in NbN, NbN at 2.2 Å"], "other_endings": ["with HfIr₃ ending in HfIr, Ir₂ at 2.0 Å, the search's own cells rank 0.77 J/m² behind in the same DFT, and that pair was taken no further"], "bonding": "shortest distance across 2.19 Å (N–Ir, the film's atom first); contacts within 1.17 times their covalent radii and 0.7 Å of both atoms' shortest: N–Ir 2.6 per nm² at 2.19–2.20 Å, Nb–Ir 26.0 per nm² at 2.46–3.15 Å", "structure": {"cell_A": [[3.926, 7.852, 0.0], [-7.852, 3.926, 0.0], [0.0, 0.0, 38.4]], "symbols": "Hf Ir Ir Ir Hf Ir Ir Ir Hf Ir Ir Ir Hf Ir Ir Ir Hf Ir Ir Ir Hf Ir Ir Ir Hf Ir Ir Ir Hf Ir Ir Ir Hf Ir Ir Ir Hf Ir Ir Ir Hf Ir Ir Ir Hf Ir Ir Ir Hf Ir Ir Ir Hf Ir Ir Ir Hf Ir Ir Ir Nb N Nb N Nb N Nb N Nb N Nb N Nb N Nb N Nb N Nb N Nb N Nb N Nb N Nb N Nb N Nb N Nb N Nb N Nb N Nb N Nb N Nb N Nb N Nb N Nb N Nb N Nb N Nb N Nb N Nb N Nb N Nb N Nb N Nb N Nb N Nb N Nb N Nb N Nb N Nb N Nb N Nb N Nb N Nb N Nb N Nb N Nb N Nb N", "substrate_atoms": 60, "positions_from_the_learned_potential_A": [[-3.92, 3.92, 7.49], [-1.96, 5.88, 7.49], [-3.92, 5.89, 9.4], [-1.96, 3.93, 9.4], [-3.93, 3.93, 11.42], [-1.96, 5.89, 11.37], [-3.91, 5.88, 13.36], [-1.97, 3.92, 13.35], [-3.97, 3.92, 15.29], [-1.93, 5.89, 15.35], [-3.89, 5.89, 17.19], [-1.99, 3.92, 17.22], [-3.92, 7.85, 7.49], [-1.96, 9.81, 7.49], [-3.92, 9.81, 9.4], [-1.96, 7.85, 9.4], [-3.93, 7.85, 11.42], [-1.96, 9.81, 11.37], [-3.94, 9.82, 13.35], [-1.96, 7.86, 13.35], [-3.92, 7.86, 15.27], [-1.96, 9.85, 15.35], [-3.95, 9.81, 17.2], [-1.97, 7.88, 17.2], [-3.92, 11.78, 7.49], [-5.89, 5.88, 7.49], [0.0, 1.96, 9.4], [-5.89, 3.93, 9.4], [3.92, 7.85, 11.42], [-5.89, 5.89, 11.37], [0.0, 1.96, 13.36], [-5.89, 3.93, 13.33], [-7.8, 3.93, 15.28], [-5.89, 5.85, 15.36], [-0.01, 2.0, 17.21], [-5.88, 3.98, 17.6], [0.0, 3.92, 7.49], [1.97, 5.88, 7.49], [0.0, 5.89, 9.4], [-5.89, 7.85, 9.4], [-0.0, 3.93, 11.42], [1.96, 5.89, 11.37], [0.0, 5.89, 13.33], [1.96, 3.91, 13.36], [-0.02, 3.98, 15.28], [1.92, 5.89, 15.36], [0.03, 5.9, 17.6], [-5.89, 7.83, 17.18], [0.0, 7.85, 7.49], [-1.96, 1.96, 7.49], [0.0, 9.81, 9.4], [1.96, 7.85, 9.4], [-0.0, 7.85, 11.42], [-1.96, 1.96, 11.37], [0.0, 9.81, 13.36], [1.96, 7.85, 13.36], [-0.0, 7.8, 15.29], [-1.96, 1.96, 15.34], [-0.01, 9.79, 17.2], [2.01, 7.85, 17.2], [-3.85, 7.71, 30.64], [2.04, 4.77, 30.91], [2.03, 4.77, 28.71], [-3.86, 7.71, 28.52], [-3.86, 7.71, 26.35], [2.03, 4.77, 26.35], [2.16, 4.72, 24.1], [-3.72, 7.64, 24.25], [-3.92, 7.76, 22.05], [1.96, 4.8, 21.87], [2.1, 4.86, 19.48], [-3.89, 7.74, 19.91], [-5.81, 3.79, 30.64], [0.08, 0.84, 30.91], [0.07, 0.84, 28.71], [-5.82, 3.79, 28.52], [-5.82, 3.79, 26.35], [0.07, 0.84, 26.35], [0.19, 0.8, 24.08], [-5.69, 3.72, 24.21], [-5.9, 3.82, 22.04], [0.01, 0.86, 21.82], [-0.04, 0.76, 19.43], [-5.84, 3.76, 19.76], [-2.87, 4.77, 30.64], [-4.83, 5.75, 30.91], [-4.84, 5.75, 28.71], [-2.88, 4.77, 28.52], [-2.88, 4.77, 26.35], [-4.84, 5.75, 26.35], [-4.97, 5.81, 24.09], [-3.01, 4.85, 24.25], [-2.81, 4.74, 22.04], [-4.79, 5.72, 21.85], [-4.92, 5.83, 19.49], [-2.86, 4.75, 19.93], [0.08, 5.75, 30.64], [-1.89, 6.73, 30.91], [-1.9, 6.73, 28.71], [0.07, 5.75, 28.52], [0.07, 5.75, 26.35], [-1.9, 6.73, 26.35], [-1.77, 6.68, 24.09], [0.2, 5.68, 24.21], [-0.01, 5.78, 22.04], [-1.96, 6.75, 21.84], [-2.0, 6.64, 19.44], [0.04, 5.74, 19.76], [-0.91, 8.69, 30.64], [-2.87, 9.68, 30.91], [-2.88, 9.68, 28.71], [-0.92, 8.69, 28.52], [-0.92, 8.7, 26.35], [-2.88, 9.68, 26.35], [-3.01, 9.73, 24.1], [-1.05, 8.77, 24.26], [-0.87, 8.65, 22.05], [-2.82, 9.65, 21.86], [-2.77, 9.58, 19.42], [-0.89, 8.68, 19.94], [-1.89, 1.82, 30.64], [-3.85, 2.8, 30.91], [-3.86, 2.81, 28.71], [-1.9, 1.82, 28.52], [-1.9, 1.83, 26.35], [-3.86, 2.81, 26.35], [-3.73, 2.75, 24.1], [-1.76, 1.76, 24.26], [-1.95, 1.86, 22.05], [-3.92, 2.83, 21.86], [-3.79, 2.89, 19.48], [-1.92, 1.84, 19.93], [1.06, 2.8, 30.64], [-0.9, 3.79, 30.91], [-0.92, 3.79, 28.71], [1.05, 2.81, 28.52], [1.05, 2.81, 26.35], [-0.92, 3.79, 26.35], [-1.04, 3.85, 24.09], [0.92, 2.89, 24.25], [1.1, 2.76, 22.04], [-0.85, 3.76, 21.84], [-0.82, 3.69, 19.42], [1.07, 2.79, 19.93], [3.02, 6.73, 30.64], [1.06, 7.71, 30.91], [1.05, 7.71, 28.71], [3.01, 6.73, 28.52], [3.01, 6.73, 26.35], [1.05, 7.71, 26.35], [0.92, 7.78, 24.09], [2.88, 6.81, 24.24], [3.08, 6.7, 22.04], [1.1, 7.68, 21.84], [0.97, 7.8, 19.48], [3.02, 6.72, 19.92]], "relaxed_positions_A": [[-3.92, 3.92, 7.49], [-1.96, 5.88, 7.49], [-3.92, 5.89, 9.4], [-1.96, 3.93, 9.4], [-3.93, 3.93, 11.42], [-1.96, 5.89, 11.37], [-3.92, 5.89, 13.36], [-1.97, 3.92, 13.35], [-3.95, 3.92, 15.28], [-1.91, 5.9, 15.36], [-3.89, 5.91, 17.19], [-2.02, 3.94, 17.24], [-3.92, 7.85, 7.49], [-1.96, 9.81, 7.49], [-3.92, 9.81, 9.4], [-1.96, 7.85, 9.4], [-3.93, 7.85, 11.42], [-1.96, 9.81, 11.37], [-3.93, 9.82, 13.35], [-1.96, 7.86, 13.35], [-3.91, 7.86, 15.26], [-1.97, 9.87, 15.36], [-3.95, 9.82, 17.2], [-1.98, 7.89, 17.21], [-3.92, 11.78, 7.49], [-5.89, 5.88, 7.49], [0.0, 1.96, 9.4], [-5.89, 3.93, 9.4], [3.92, 7.85, 11.42], [-5.89, 5.89, 11.37], [-0.0, 1.97, 13.35], [-5.89, 3.93, 13.34], [-7.81, 3.94, 15.26], [-5.88, 5.84, 15.37], [-0.0, 2.03, 17.23], [-5.89, 3.96, 17.54], [0.0, 3.92, 7.49], [1.97, 5.88, 7.49], [0.0, 5.89, 9.4], [-5.89, 7.85, 9.4], [-0.0, 3.93, 11.42], [1.96, 5.89, 11.37], [0.0, 5.89, 13.34], [1.96, 3.92, 13.36], [-0.02, 3.96, 15.27], [1.91, 5.88, 15.37], [0.03, 5.89, 17.54], [-5.87, 7.82, 17.19], [0.0, 7.85, 7.49], [-1.96, 1.96, 7.49], [0.0, 9.81, 9.4], [1.96, 7.85, 9.4], [-0.0, 7.85, 11.42], [-1.96, 1.96, 11.37], [0.0, 9.81, 13.36], [1.97, 7.85, 13.35], [0.01, 7.82, 15.27], [-1.96, 1.97, 15.35], [-0.01, 9.73, 17.22], [2.05, 7.86, 17.21], [-3.93, 7.68, 30.59], [1.96, 4.74, 30.87], [1.95, 4.74, 28.67], [-3.94, 7.68, 28.48], [-3.94, 7.68, 26.31], [1.95, 4.74, 26.31], [1.88, 4.9, 24.11], [-4.13, 7.62, 24.21], [-3.88, 7.66, 22.04], [1.95, 4.73, 21.86], [2.01, 4.84, 19.48], [-3.93, 7.71, 19.91], [-5.89, 3.75, 30.59], [-0.0, 0.81, 30.87], [-0.01, 0.81, 28.67], [-5.9, 3.76, 28.48], [-5.9, 3.76, 26.31], [-0.01, 0.81, 26.31], [-0.06, 0.94, 24.05], [-6.05, 3.68, 24.18], [-5.89, 3.83, 22.04], [-0.01, 0.77, 21.75], [-0.1, 0.69, 19.37], [-5.92, 3.74, 19.73], [-2.95, 4.74, 30.59], [-4.91, 5.72, 30.87], [-4.92, 5.72, 28.67], [-2.96, 4.74, 28.48], [-2.96, 4.74, 26.31], [-4.92, 5.72, 26.31], [-4.88, 5.57, 24.07], [-2.8, 4.82, 24.23], [-3.01, 4.74, 22.06], [-4.93, 5.75, 21.81], [-5.02, 5.81, 19.44], [-3.02, 4.76, 19.94], [-0.0, 5.72, 30.59], [-1.97, 6.7, 30.87], [-1.98, 6.7, 28.67], [-0.02, 5.72, 28.48], [-0.01, 5.72, 26.31], [-1.98, 6.7, 26.31], [-2.04, 6.87, 24.09], [-0.19, 5.68, 24.19], [0.0, 5.78, 22.06], [-1.98, 6.66, 21.8], [-2.05, 6.57, 19.39], [-0.03, 5.72, 19.73], [-0.99, 8.66, 30.59], [-2.95, 9.64, 30.87], [-2.96, 9.64, 28.67], [-1.0, 8.66, 28.48], [-1.0, 8.66, 26.31], [-2.96, 9.65, 26.31], [-2.9, 9.45, 24.13], [-0.82, 8.73, 24.22], [-1.04, 8.6, 22.05], [-2.96, 9.66, 21.87], [-2.85, 9.56, 19.43], [-1.01, 8.63, 19.94], [-1.97, 1.79, 30.59], [-3.93, 2.77, 30.87], [-3.94, 2.77, 28.67], [-1.98, 1.79, 28.48], [-1.98, 1.79, 26.31], [-3.94, 2.78, 26.31], [-3.97, 2.95, 24.09], [-2.12, 1.73, 24.23], [-1.91, 1.78, 22.04], [-3.95, 2.77, 21.84], [-3.85, 2.86, 19.47], [-1.97, 1.8, 19.94], [0.98, 2.77, 30.59], [-0.98, 3.76, 30.87], [-1.0, 3.76, 28.67], [0.97, 2.77, 28.48], [0.97, 2.78, 26.31], [-1.0, 3.76, 26.31], [-0.96, 3.61, 24.09], [1.11, 2.83, 24.22], [0.92, 2.71, 22.05], [-1.0, 3.79, 21.82], [-0.91, 3.66, 19.45], [0.99, 2.78, 19.91], [2.94, 6.7, 30.59], [0.98, 7.68, 30.87], [0.97, 7.68, 28.67], [2.93, 6.7, 28.48], [2.93, 6.7, 26.31], [0.97, 7.68, 26.31], [1.03, 7.54, 24.06], [3.1, 6.74, 24.22], [2.87, 6.73, 22.05], [0.96, 7.71, 21.78], [0.86, 7.79, 19.42], [2.91, 6.68, 19.92]], "largest_force_eV_per_A": 0.033}, "notes_on_the_results": {"warnings": ["The joined cell is the search's own, and wasn't started again from the lower bare film, so it may not be the lowest. A lower one would have a higher work, and could have another line-up and dipole.", "The comparison with measurements had each search's own bare slabs and joined cell, so it doesn't test a work that is found this way."]}, "run_times": ["structure search with the learned potential PET-MAD and D3 (156 atoms): 348 s on 16 vCPUs (AMD EPYC).", "r²SCAN+rVV10 relaxation of a slab in our DFT code, 6 runs (60 to 156 atoms): 30 to 1,154 s each on 16 vCPUs (AMD EPYC, Intel Xeon).", "r²SCAN+rVV10 single point of a slab in our DFT code, 5 runs (60 to 156 atoms): 63 to 518 s each on 16 vCPUs (AMD EPYC, Intel Xeon).", "r²SCAN+rVV10 relaxation of the film that starts from the table's slab in our DFT code (96 atoms): 83 s on 16 vCPUs (Intel Xeon).", "r²SCAN+rVV10 single point of the film that starts from the table's slab in our DFT code (96 atoms): 63 s on 16 vCPUs (Intel Xeon)."]}